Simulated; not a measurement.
{"formula": "Li2AgOsCl8", "space_group": "P-1", "property": "Bader charges", "method": {"name": "r²SCAN+rVV10, with Bader's analysis of the density", "program": "our DFT code", "known_error": "In our tests on over 100 crystals, our DFT code's and VASP's mean charges of an element differed by 0.01 e in the median, and by about 0.3 e at most, in perchlorates, where our DFT code's match a calculation with all the electrons."}, "notes": ["Sites are numbered by element in the order of the structure's list, and are given only where an element's atoms differ by 0.05 e or more.", "A Bader charge is not an oxidation state: in a salt it's usually smaller, and in an alloy it also counts how the atoms share the space.", "Our own script averages the atoms' charges, and gives any maximum of the density on a bond between two like atoms of a non-metal or metalloid to those atoms.", "The values leave out spin–orbit coupling.", "The remaining notes are on the crystal's structure and ground state.", "Without a U, the gap in r²SCAN+rVV10 of a compound with moments on an open d shell can be several times too narrow.", "The magnetic orders were compared without spin–orbit coupling, which is strong on Os, and can change which is lowest.", "r²SCAN+rVV10 can choose the wrong magnetic order, or give one to a crystal that really has none."], "values": {"mean_charges_e": {"Li": 0.9, "Ag": 0.71, "Os": 1.64, "Cl": -0.52}, "charges_of_unlike_sites_e": {"Cl1": -0.52, "Cl2": -0.39, "Cl3": -0.47, "Cl4": -0.7}, "mean_basin_volumes_Å3": {"Li": 3.8, "Ag": 19.4, "Os": 13.1, "Cl": 28.6}}, "structure": {"cell": {"a": 6.087, "b": 6.198, "c": 7.961, "alpha": 68.82, "beta": 87.77, "gamma": 74.4}, "sites": [["Li", "2i", 0.451, 0.3219, 0.1838], ["Ag", "1a", 0, 0, 0], ["Os", "1b", 0, 0, 0.5], ["Cl", "2i", 0.0664, 0.2743, 0.2232], ["Cl", "2i", 0.1118, 0.2068, 0.6542], ["Cl", "2i", 0.3695, 0.7651, 0.5241], ["Cl", "2i", 0.3934, 0.7419, 0.0721]], "relaxed_in": "r²SCAN+rVV10", "starting_structure": "a calculated one from the Alexandria database"}, "ground_state": {"method": "r²SCAN+rVV10", "program": "our DFT code", "energy_above_hull_meV_per_atom": 42, "magnetic_order": "antiferromagnetic"}, "run_times": {"this_property": ["Our DFT code, r²SCAN+rVV10 single point with Bader charges (24 atoms, 168 k-points, spin-polarised): 2.8 min on 16 vCPUs (Intel Xeon)."]}}